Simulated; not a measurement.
{"formula": "Fe4RuIr5", "space_group": "P4/mmm", "property": "orbital make-up of the electronic states", "method": {"name": "r²SCAN, with Löwdin's projections of the states", "program": "our DFT code", "known_error": "In our tests on 61 crystals, our DFT code and VASP agreed within 0.05 eV on a centre and 1 point on a share nine times in ten, but another choice of orbitals often changes a share by 10 to 60% of itself, and typically moves a centre by 0.1 eV, or by 0.3 for an early metal's d and 0.7 for a metal's p."}, "notes": ["Our DFT code projects the states on free atoms' orbitals, made orthogonal by Löwdin's method, and our own script averages over energy, so counts and shares are approximate.", "A shell's centre is the mean energy of the middle 80% of its filled states, over all its element's atoms, and its marks are the means around their 10% and 90% points. Its count includes its share of the bonds, so a formally empty shell has one too.", "Energies are from the Fermi level, and states are counted down to −12 eV. A shell may have gaps between its marks, so its centre is a mean and needn't be a level. Weight in a distant band can pull a mark far out, and the centre too.", "Densities of states are of both spins, and are converged to about 5%, except beside narrow peaks and in dips. Those at the Fermi level are averaged over about 0.1 eV, so beside a steep edge they take in its tail.", "The rest of the states lies in shells that aren't named, such as most elements' outer s, or in no orbital, as between the atoms. Most metals' empty p shells aren't projected on, so their neighbours' counts and shares take in part of that weight.", "These states are calculated without spin–orbit coupling, which would split Ir 5d.", "The remaining notes are on the crystal's structure and ground state.", "r²SCAN puts the magnetic metals Cr, Fe and Co too low in energy beside many of their compounds, so one that has been made can seem unstable, most of all where that element is among its competing phases.", "r²SCAN can give a metal moments that are too large, or that the real one lacks, and can choose the wrong order."], "structure": {"cell": {"a": 2.746, "c": 17.741}, "sites": [["Fe", "2g", 0, 0, 0.206], ["Fe", "2g", 0, 0, 0.4018], ["Ru", "1a", 0, 0, 0], ["Ir", "1d", 0.5, 0.5, 0.5], ["Ir", "2h", 0.5, 0.5, 0.1047], ["Ir", "2h", 0.5, 0.5, 0.3025]], "relaxed_in": "r²SCAN", "starting_structure": "a calculated one from the Alexandria database"}, "values": {"filled_shells": {"Fe 3d": {"electrons_per_atom": 6.5, "centre_eV": -3.59, "lower_mark_eV": -5.7, "upper_mark_eV": -1.1}, "Ru 4d": {"electrons_per_atom": 7.2, "centre_eV": -3.29, "lower_mark_eV": -6.2, "upper_mark_eV": -0.7}, "Ir 5d": {"electrons_per_atom": 8.0, "centre_eV": -3.5, "lower_mark_eV": -6.1, "upper_mark_eV": -0.9}}, "states_at_the_fermi_level_per_eV_per_atom": 0.6, "mean_states_per_eV_per_atom_in_ranges_from_the_fermi_level": {"−1.5 to 0 eV": 0.95, "−0.3 to 0 eV": 0.65, "0 to 0.3 eV": 0.64, "0 to 1.5 eV": 1.07}, "shares_at_the_fermi_level_percent": {"Ir 5d": 47, "Fe 3d": 27, "Ru 4d": 16, "the rest": 10}, "states_at_the_fermi_level_per_eV_per_atom_of_its_element": {"Fe 3d": 0.41, "Ru 4d": 1.0, "Ir 5d": 0.56}}, "ground_state": {"method": "r²SCAN", "program": "our DFT code", "energy_above_hull_meV_per_atom": 27, "magnetic_order": "antiferromagnetic"}, "notes_on_the_results": {"notes": ["Within 1.5 eV of the Fermi level the density of states, per eV and atom and averaged over about 0.1 eV, is highest (2.11) at +1.25 eV. Within 1.5 eV of the Fermi level it is lowest (0.58) at +0.40 eV."]}, "run_times": {"this_property": ["Our DFT code, r²SCAN single point with density of states (20 atoms, 243 k-points, 1,156-point k-mesh for the density of states, spin-polarised): 2.5 min on 16 vCPUs (Intel Xeon)."]}}